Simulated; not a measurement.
{"formula": "CaLaPt2Zn2", "space_group": "P-3m1", "property": "optical response and colour of a metal", "method": {"name": "r²SCAN", "program": "dft", "known_error": "In our tests on 21 metals, its reflectance near 633 nm missed the measured one by 4 percentage points in the median, but by 19 to 28 in copper, TiN and AuAl₂, and in an earlier test by 38 in VN."}, "notes": ["The spectrum is that of independent particles, without local fields or spin–orbit coupling. The free electrons' damping isn't calculated, but taken as 0.1 eV. The transitions between bands are smeared by 0.1 eV, and their lifetimes, which would smooth peaks and dips, are left out.", "A reflectance is a flat surface's at normal incidence, and the colour is that of its mirror reflection in daylight. They and ε are means over polarisations. The film is free-standing and has that mean ε, and the sunlight is AM1.5G. The sphere is far smaller than the wavelength, and a value for a range is a mean over photon energy.", "r²SCAN misplaces the f levels of La, so the transitions from or to them are unreliable.", "The lowest plasmon is taken as the first energy at which ε₁ rises through zero with an ε₂ under 2, or under 5 if that zero is sharp. The strongest peak of energy loss can lie far higher. Over 8 eV ε₁ often grazes zero, so the plasmon can be many eV wide, and another zero could have counted. Its energy hasn't been tested against measurement."], "structure": {"cell": {"a": 4.404, "c": 7.669}, "sites": [["Ca", "1a", 0, 0, 0], ["La", "1b", 0, 0, 0.5], ["Pt", "2d", "1/3", "2/3", 0.2515], ["Zn", "2d", "1/3", "2/3", 0.7696]], "relaxed_in": "r²SCAN", "starting_structure": "a calculated one from the Alexandria database"}, "values": {"unscreened_plasma_energy_of_free_electrons_eV": 4.44, "least_unscreened_plasma_energy_over_polarisations_eV": 3.57, "polarisation_of_plasmon_and_onset": "across c", "lowest_plasmon_eV": 11.77, "interband_onset_eV": null, "reflectance_percent": {"450 nm": 45, "550 nm": 54, "633 nm": 61, "650 nm": 62}, "permittivity_at_633_nm": {"ε1": -8.7, "ε2": 14}, "interband_ε2": {"0.5 eV": 50, "0.75 eV": 30, "1 eV": 29, "1.25 eV": 26, "1.5 eV": 22, "2 eV": 12, "3 eV": 10, "5 eV": 5.1}, "plasmonic_quality_−ε1/ε2_at_633_nm": 0.64, "colour_CIELAB": {"L*": 78, "a*": 3, "b*": 9, "C*": 10}, "sunlight_absorbed_by_an_opaque_piece_percent": 40, "daylight_through_a_10_nm_film_percent": 38, "width_of_hyperbolic_range_eV": 0.0, "absorption_of_a_small_sphere_in_water_um2_per_um3": {"400 to 700 nm": 22, "700 to 1350 nm": 6.1}, "mean_interband_ε2_from_800_to_2500_nm": 30}, "ground_state": {"method": "r²SCAN", "program": "dft", "energy_above_hull_meV_per_atom": 34, "magnetic_order": "none"}, "notes_on_the_results": {"notes": ["The free electrons' plasma energy is 4.44 eV (4.8 across c and 3.6 along c). The plasmon is given for light polarised across c, where the crystal conducts best. That polarisation's ε₁ first rises through zero at 8.14 eV, but with an ε₂ of 2.5 that is too damped to count as a plasmon. With such a loss a zero counts only if its width is under a fifth of its energy, and this one's width is 3.20 eV. The lowest zero that is sharp, or has little loss, is the plasmon at 11.77 eV. By axis, the lowest plasmons are: none under 8 eV across c and 5.48 eV (a zero at 1.57 eV is too damped) along c.", "Up to 8 eV, the mean ε₂ of the transitions between bands has local peaks of 11 at 3.6 eV and 5.3 at 6.0 eV. For light polarised across c, the ε₂ of the transitions between bands is already over 1 at 0.3 eV, the lowest energy that is looked at, so no onset is given. A clear window, in which it stays under 1 just above the plasmon, is looked for only where the plasmon lies under 5 eV.", "At 633 nm, by axis, ε is −13 + 15i across c and −0.90 + 11i along c. Depending on the polarisation, it reflects 69% across c and 45% along c, a contrast of 24 points.", "The absorption of a small sphere of it in water has no strong, clear peak between 0.5 and 5 eV, but rises to 84 μm² per μm³ by 5 eV. The sphere's plasmon needs ε₁ near −3.5 and a small ε₂.", "From 2.04 eV to 3.58 eV, ε₁ is negative for one polarisation and positive for another, and that is the widest of several such stretches. But to count as hyperbolic it has to be larger in size than ε₂ in both, and no such range is 0.05 eV wide. Within that stretch it comes nearest at 2.68 eV, where ε is −4.4 + 8.7i across c and 5.0 + 9.0i along c."]}, "run_times": {"this_property": ["r²SCAN single point with independent-particle optics (6 atoms, 576 k-points, 107 bands, k·p interpolation between the k-points): 85 s on 4 vCPUs (AMD EPYC)."]}}